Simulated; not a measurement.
{"formula": "HfMnCo2", "space_group": "Fm-3m", "property": "magnetic moments under pressure", "method": {"name": "r²SCAN, from cells of slightly less and more volume with the shape and atoms relaxed, at 0 K", "program": "dft", "known_error": "In our tests of r²SCAN on three strongly magnetic metals, the net moment's fall with pressure was within 12% of the measured one in two of them, but three times too small in YFe₂, and in 29 crystals whose d ln m/d ln V was 1 or more, another meta-GGA found no magnetic order in half, and typically differed by a factor of two in the rest."}, "notes": ["The values leave out spin–orbit coupling.", "The remaining notes are on the crystal's structure and ground state.", "r²SCAN can give a metal moments that are too large, or that the real one lacks, and can choose the wrong order."], "values": {"log_moment_slope_with_log_volume": 0.73, "hydrostatic_bulk_modulus_GPa": 166}, "structure": {"cell": {"a": 6.04}, "sites": [["Hf", "4a", 0, 0, 0], ["Mn", "4b", 0.5, 0.5, 0.5], ["Co", "8c", 0.25, 0.25, 0.25]], "relaxed_in": "r²SCAN", "starting_structure": "a calculated one from the Alexandria database"}, "ground_state": {"method": "r²SCAN", "program": "dft", "energy_above_hull_meV_per_atom": 0, "magnetic_order": "ferromagnetic"}, "notes_on_the_results": {"notes": ["With 2% less and more volume (steps of 0.02 in ln V), and the shape and atoms relaxed, in the same magnetic order, the pressure changes by +3.48 and −3.17 GPa, which is a bulk modulus of 166 GPa.", "The integral of the spin density's size, which is 1.81 μB per atom, changes by −1.45% when squeezed and by +1.48% when stretched, so d ln m/d ln V is 0.73. The net moment changes by −0.002 and +0.002 μB per formula unit."]}, "run_times": {"this_property": ["r²SCAN relaxation in a fixed cell, 3 runs (4 atoms, 16×16×16 k-mesh, spin-polarised, 1 step): 8 to 12 s each on 16 vCPUs (AMD EPYC), summing to 29 s."]}}